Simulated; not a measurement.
{"formula": "Pt12Ga3Ge", "space_group": "P4/mmm", "property": "Bader charges", "method": {"name": "r²SCAN, with Bader's analysis of the density", "program": "our DFT code", "known_error": "In our tests on over 100 crystals, our DFT code's and VASP's mean charges of an element differed by 0.01 e in the median, and by about 0.3 e at most, in perchlorates, where our DFT code's match a calculation with all the electrons."}, "notes": ["Sites are numbered by element in the order of the structure's list, and are given only where an element's atoms differ by 0.05 e or more.", "A Bader charge is not an oxidation state: in a salt it's usually smaller, and in an alloy it also counts how the atoms share the space.", "Our own script averages the atoms' charges, and gives any maximum of the density on a bond between two like atoms of a non-metal or metalloid to those atoms.", "Electrons between the atoms, as in an electride, count as an atom's unless the density has a maximum there.", "The values leave out spin–orbit coupling."], "structure": {"cell": {"a": 3.911, "c": 15.668}, "sites": [["Pt", "1a", 0, 0, 0], ["Pt", "1b", 0, 0, 0.5], ["Pt", "2g", 0, 0, 0.2497], ["Pt", "4i", 0, 0.5, 0.1246], ["Pt", "4i", 0, 0.5, 0.3737], ["Ga", "1c", 0.5, 0.5, 0], ["Ga", "2h", 0.5, 0.5, 0.2464], ["Ge", "1d", 0.5, 0.5, 0.5]], "relaxed_in": "r²SCAN", "starting_structure": "a calculated one from the Alexandria database"}, "values": {"mean_charges_e": {"Pt": -0.32, "Ga": 0.99, "Ge": 0.82}, "charges_of_unlike_sites_e": {"Pt1": -0.33, "Pt2": -0.29, "Pt3": -0.32, "Pt4": -0.34, "Pt5": -0.29}, "mean_basin_volumes_Å3": {"Pt": 16.4, "Ga": 10.2, "Ge": 11.8}}, "ground_state": {"method": "r²SCAN", "program": "our DFT code", "energy_above_hull_meV_per_atom": 27, "magnetic_order": "none"}, "run_times": {"this_property": ["Our DFT code, r²SCAN single point with Bader charges (16 atoms, 864 k-points): 13 s on 16 vCPUs (AMD EPYC)."]}}